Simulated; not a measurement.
{"formula": "CsK2Ho(PO4)2", "space_group": "P-3m1", "property": "orbital make-up of the electronic states", "method": {"name": "r²SCAN, with Löwdin's projections of the states", "program": "our DFT code", "known_error": "In our tests on 61 crystals, our DFT code and VASP agreed within 0.05 eV on a centre and 1 point on a share nine times in ten, but another choice of orbitals often changes a share by 10 to 60% of itself, and typically moves a centre by 0.1 eV, or by 0.3 for an early metal's d and 0.7 for a metal's p."}, "notes": ["Our DFT code projects the states on free atoms' orbitals, made orthogonal by Löwdin's method, and our own script averages over energy, so counts and shares are approximate.", "A shell's centre is the mean energy of the middle 80% of its filled states, over all its element's atoms, and its marks are the means around their 10% and 90% points. Its count includes its share of the bonds, so a formally empty shell has one too.", "What a shell has below the lowest energy that is counted, as in the 2s bands of N, O and F, is left out, so its count can be short.", "Energies are from the valence-band top, and states are counted down to −12 eV, or −17 for Cs 5p and K 3p. A shell may have gaps between its marks, so its centre is a mean and needn't be a level. Weight in a distant band can pull a mark far out, and the centre too.", "The shares of the highest filled and the lowest empty state are means over any states that are degenerate with them. Those within 0.3 eV can differ, since a flatter band nearby can outweigh that state.", "The empty d shell of Cs isn't projected on, so the other atoms' shares take in part of that weight.", "The d shell of Ho is wide enough to take in part of the neighbours' states, so its weight in the filled states can be too high.", "These states are calculated without spin–orbit coupling, which would split Cs 5p.", "The remaining notes are on the crystal's structure and ground state.", "Ho is calculated as trivalent, with its 4f electrons held in the core, so their moment and levels are left out. Its PAW file is pslibrary's, regenerated with an added f projector that was set by agreement with VASP.", "The gap in r²SCAN is usually too narrow, but the 4f levels that are left out, above all Pr's and Tb's, can really lie inside a wide gap, and make the real one narrower still."], "caution": "Some of these results are doubtful; see the notes after them.", "values": {"filled_shells": {"Cs 5p": {"electrons_per_atom": 5.9, "centre_eV": -6.29, "lower_mark_eV": -6.4, "upper_mark_eV": -5.3}, "K 3p": {"electrons_per_atom": 6.0, "centre_eV": -11.82, "lower_mark_eV": -11.9, "upper_mark_eV": -11.8}, "Ho 5d": {"electrons_per_atom": 1.3, "centre_eV": -3.74, "lower_mark_eV": -7.3, "upper_mark_eV": -1.1}, "P 3p": {"electrons_per_atom": 1.1, "centre_eV": -4.72, "lower_mark_eV": -5.7, "upper_mark_eV": -2.7}, "O 2p": {"electrons_per_atom": 5.1, "centre_eV": -2.41, "lower_mark_eV": -5.7, "upper_mark_eV": -0.3}}, "shares_within_0.3_eV_of_the_valence_band_top_percent": {"O 2p": 98, "the rest": 2}, "shares_within_0.3_eV_of_the_conduction_band_bottom_percent": {"Ho 5d": 12, "O 2p": 2, "P 3p": 1, "the rest": 85}, "shares_of_the_highest_filled_state_percent": {"O 2p": 98, "the rest": 1}, "shares_of_the_lowest_empty_state_percent": {"Ho 5d": 4, "the rest": 95}}, "structure": {"cell": {"a": 5.651, "c": 7.955}, "sites": [["Cs", "1a", 0, 0, 0], ["K", "2d", "1/3", "2/3", 0.254], ["Ho", "1b", 0, 0, 0.5], ["P", "2d", "1/3", "2/3", 0.7313], ["O", "2d", "1/3", "2/3", 0.9214], ["O", "6i", 0.1849, 0.8151, 0.6624]], "relaxed_in": "r²SCAN", "starting_structure": "a measured one from the Crystallography Open Database"}, "ground_state": {"method": "r²SCAN", "program": "our DFT code", "energy_above_hull_meV_per_atom": 0, "magnetic_order_without_4f_moments": "none"}, "notes_on_the_results": {"notes": ["The highest energy at which Cs 5p holds most of the states is −6.07 eV, and the next band begins 0.35 eV above that. The highest energy at which K 3p holds most of the states is −11.72 eV, and the next band begins 3.75 eV above that.", "The rest of the states lies in shells that aren't named, such as most elements' outer s, or in no orbital, as between the atoms. At the conduction-band bottom it is so large that the named shells are a poor description. Most metals' empty p shells aren't projected on, so their neighbours' counts and shares take in part of that weight."]}, "run_times": {"this_property": ["Our DFT code, r²SCAN single point with density of states (14 atoms, 100 k-points, 1,008-point k-mesh for the density of states): 10 s on 16 vCPUs (AMD EPYC)."]}}